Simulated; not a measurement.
{"formula": "C3H7BaN3O3S3", "space_group": "P2_1/c", "property": "effective masses", "method": {"name": "r²SCAN+rVV10 without spin–orbit coupling or phonons, as the bare bands' conductivity masses, averaged over each edge's carriers at 300 K", "program": "The DFT code and BoltzTraP2 26.3.1"}, "notes": ["A carrier's mass is the harmonic mean over directions.", "The distance to the next band is the least at one k-point, among the states within 0.1 eV of the edge.", "Coordinates of k are in the reciprocal axes of the conventional cell.", "The remaining notes are on the crystal's structure and ground state.", "The gap in r²SCAN+rVV10 is typically 20 to 30% too narrow, by our tests."], "caution": "Some of these results are doubtful; see the notes after them.", "values": {"electron_mass_mₑ": 4.2, "electron_masses_by_direction_mₑ": {"along b": 2.7, "at 2° from c": 3.6, "at 2° from the normal to the bc plane": 14}, "electron_density_of_states_mass_mₑ": 5.3, "effective_density_of_conduction_states_at_300_K_per_cm3": 3e+20, "conduction_bottom_at": "near k = (0.46, 0, 0.24)", "distance_to_the_next_conduction_band_eV": 0.0, "hole_mass_mₑ": 3.7, "hole_masses_by_direction_mₑ": {"at 4° from the normal to the ab plane": 2.1, "at 4° from a": 5.1, "along b": 7.2}, "hole_density_of_states_mass_mₑ": 3.4, "effective_density_of_valence_states_at_300_K_per_cm3": 1.6e+20, "valence_top_at": "Γ", "distance_to_the_next_valence_band_eV": 0.0}, "structure": {"cell": {"a": 8.494, "b": 17.15, "c": 6.726, "beta": 93.37}, "sites": [["Ba", "4e", 0.0719, 0.1505, 0.4822], ["C", "4e", 0.2786, 0.5615, 0.8423], ["C", "4e", 0.4281, 0.6419, 0.0512], ["C", "4e", 0.4468, 0.0797, 0.6983], ["O", "4e", 0.0832, 0.7211, 0.6867], ["O", "4e", 0.1135, 0.6241, 0.3792], ["O", "4e", 0.2112, 0.2089, 0.1285], ["N", "4e", 0.2844, 0.6127, 0.9901], ["N", "4e", 0.4121, 0.5451, 0.7474], ["N", "4e", 0.4361, 0.1259, 0.5384], ["H", "4e", 0.0944, 0.6839, 0.5757], ["H", "4e", 0.1192, 0.5742, 0.4494], ["H", "4e", 0.1913, 0.7392, 0.72], ["H", "4e", 0.2215, 0.6355, 0.3419], ["H", "4e", 0.2161, 0.1668, 0.0313], ["H", "4e", 0.3245, 0.2148, 0.1719], ["H", "4e", 0.4024, 0.5086, 0.6265], ["S", "4e", 0.1072, 0.517, 0.7623], ["S", "4e", 0.2913, 0.0603, 0.8383], ["S", "4e", 0.4336, 0.7022, 0.2538]], "relaxed_in": "r²SCAN+rVV10", "starting_structure": "a measured one from the Crystallography Open Database"}, "ground_state": {"method": "r²SCAN+rVV10", "program": "dft", "energy_above_hull_meV_per_atom": 86, "magnetic_order": "none"}, "notes_on_the_results": {"on_the_method": {"known_error": "We have no test on bands as narrow as its electrons' and holes', whose masses depend strongly on the functional, and whose real carriers often hop as small polarons."}}, "run_times": {"this_property": ["r²SCAN+rVV10 single point with band energies, 7 runs (80 atoms, 12 k-points): from 11 s (bands at 1 k-point) to 2.0 min (bands at 320 k-points) on 16 vCPUs (AMD EPYC), summing to 8.2 min.", "BoltzTraP2, band interpolation and Boltzmann transport (80 atoms, 18 bands, 506 irreducible k-points): 12 s on 4 vCPUs (Intel Xeon).", "Together these used 2.2 vCPU-hours."]}}